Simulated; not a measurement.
{"property": "XPS core-level shifts at a defect", "host": "α-quartz SiO₂", "formula": "SiO2", "space_group": "P3_221", "defect": "As on a site of Si next to Ga on a site of Si", "symbol": "As_Si–Ga_Si(0)", "charge": 0, "series": ["Core-level shifts of Ga in α-quartz SiO₂", "Core-level shifts of As in α-quartz SiO₂", "Core-level shifts of the host's atoms around a guest on a site of Si next to Ga on a site of Si in α-quartz SiO₂"], "method": "Every value is calculated by DFT, and not measured, in the plane-wave PAW program VASP 6.6.1. The cell has 144 sites, on a lattice from r²SCAN in our DFT code, with one mean-value k-point, a cutoff of 410 eV, a finer grid for the density than usual and the PAW files As_GW, Ga_d_GW, O and Si_GW. The start is the lowest state of this charge in an earlier search of many sites, shapes and spins, in r²SCAN and HSE06. Its relaxation is in the meta-GGA r²SCAN, as a closed shell. That state's bonds, charges and core levels are used to choose at most three atoms, within 5.5 Å of the defect. On that structure, r²SCAN, the screened hybrid HSE06 and the GGA PBEsol give each one's binding energy as the difference of two total energies (ΔSCF), without and with a whole core hole. Its electron leaves the cell, the valence electrons relax, and the atoms and the other core electrons are held. The hole has no spin, and there is no spin–orbit coupling. Such an energy holds a constant of the PAW file, so only its shift is given, from a reference in the same supercell. Our own code aligns each cell with the perfect one by its far atoms' core levels, and takes out the potential of a charged defect's images, as Kumagai and Oba's point charges (Phys. Rev. B 89, 195205) in the crystal's calculated static permittivity. Bader charges are from critic2, with the smooth valence density summed in the whole density's basins, so they can differ from all-electron ones. The warm-ups start from neutral atoms' density, which in a charged cell draws a harmless warning from VASP's mixer (BRMIX).", "definitions": "A positive shift is to a higher binding energy. It's that between two peaks of one sample, with one Fermi level, in the limit of few defects. A defect that moves the Fermi level also moves all the peaks together, which isn't counted. A charged defect's own potential is counted, with no screening by free carriers or by a nearby defect of the other sign. The initial-state part is from the Kohn–Sham core level in the ground state, and the screening part is the rest, which is negative where the electrons screen the hole better than at the reference. The final state is the one that an SCF with a closed shell reached, and there are no satellites, widths or intensities. Few atoms lie beside a dilute defect, so a shift doesn't show that its peak could be seen. A small v is a vacancy.", "lab_check": "This method missed its lab check, whose mark was a mean miss of 25%. On 36 shifts of a host's atom with one or two known bonds changed, r²SCAN's mean miss was 0.63 eV, or 56% of the measured shifts' mean size (59% in HSE06 and 52% in PBEsol). Of the 34 that were measured at 0.3 eV or more, it gave 33 the right sign and 1 almost no shift, but it gave the smaller shift of Si–H in silicon the wrong sign. All are lines of O, C, Si, Ge or As, so no metal's line was checked, and none was measured at a lone defect in a bulk crystal. They are of the same bond at a surface, at an interface or in a film, where its strain, screening and charge differ. Our shift was too large in 13 of the 14 where our defect was charged (mostly O–H), and too small in 15 of the 22 where it was neutral. On 6 shifts between two forms of a guest, mostly in heavily doped or implanted samples, r²SCAN's mean miss was 2.55 eV (89%), with every sign right. Most of that miss is from two shifts in SiO₂ between forms of opposite charge, which it made about 2.5 times too large.", "known_error": "In our tests in r²SCAN, a cell about twice as large moved 35 shifts at 16 charged defects by a mean 0.02 eV (1.5% of their mean size) and at most 0.08, and 12 shifts at 6 neutral ones by a mean 0.04 eV (6%) and at most 0.15, at a deep defect in silicon. A cutoff of 600 eV with harder PAW files for the light elements moved 20 shifts by a mean 0.01 eV (0.7%). Like atoms' core levels in the perfect cells differ by up to 0.04 eV, and mostly by under 0.01, so a shift of under 0.1 eV means little. Searching 61 defects again, with three times the random moves, found a lower state at 7 of their 183 stable charges (4%).", "notes": ["This PAW file for As freezes the shallow 3d shell that holds the hole, which can put its shifts off, above all beside O or F. "], "lines": [{"line": "Ga 2p", "atom": "Ga1", "which": "the defect's own Ga", "neighbours_in_r²SCAN": "4 O at 1.79 to 1.89 Å", "Bader_charge_in_r²SCAN_e": 2.0, "against": "the line of Ga_Si(-1) in the same crystal", "shift_eV": {"r²SCAN": 1.28, "HSE06": 1.29, "PBEsol": 1.25}, "agreement_between_methods": "The three methods agree on the sign. They span 0.04 eV, or 3% of their mean size.", "parts_in_r²SCAN_eV": {"initial_state": 1.34, "screening": -0.06}, "alignment_and_images_included_in_r²SCAN_eV": 0.75, "reference_sites_in_r²SCAN": [{"neighbours": "4 O at 1.81 to 1.82 Å", "Bader_charge_e": 2.0}]}, {"line": "As 3d", "atom": "As2", "which": "the defect's own As", "neighbours_in_r²SCAN": "4 O at 1.65 to 1.70 Å", "Bader_charge_in_r²SCAN_e": 2.81, "against": "the line of As_Si(+1) in the same crystal", "shift_eV": {"r²SCAN": -1.35, "HSE06": -1.37, "PBEsol": -1.31}, "agreement_between_methods": "The three methods agree on the sign. They span 0.06 eV, or 4% of their mean size.", "parts_in_r²SCAN_eV": {"initial_state": -1.36, "screening": 0.01}, "alignment_and_images_included_in_r²SCAN_eV": -0.74, "reference_sites_in_r²SCAN": [{"neighbours": "4 O at 1.68 Å", "Bader_charge_e": 2.85}]}, {"line": "O 1s", "atom": "O3", "which": "the O whose bonds the defect changes most, or one of several such, which is on or near a site of its own, 1.6 Å from the nearest part of the defect", "neighbours_in_r²SCAN": "1 As at 1.65 Å and 1 Ga at 1.89 Å", "Bader_charge_in_r²SCAN_e": -1.15, "against": "the line of O in the perfect crystal", "shift_eV": {"r²SCAN": 0.09, "HSE06": 0.14, "PBEsol": 0.08}, "agreement_between_methods": "The three methods don't settle the sign, as at least one is within 0.1 eV of zero. They span 0.06 eV, or 58% of their mean size.", "parts_in_r²SCAN_eV": {"initial_state": 0.92, "screening": -0.83}, "alignment_and_images_included_in_r²SCAN_eV": 0.0, "reference_sites_in_r²SCAN": [{"neighbours": "2 Si at 1.61 to 1.62 Å", "Bader_charge_e": -1.63}]}], "structure_in_r²SCAN": {"shape": "One Ga lies on a 4-fold site of Si, with 4 O at 1.79 to 1.89 Å. One As lies on a 4-fold site of Si, with 4 O at 1.65 to 1.70 Å. Those two atoms are 3.21 Å apart.", "largest_force_eV_per_Å": 0.03, "triplet_above_the_closed_shell_at_this_structure_and_k_point_eV": 5.59, "nearest_and_most_shifted_atoms": {"columns": "atom, x, y and z (Å from the defect's middle), Bader charge (e), and initial-state shift (eV; As 3d, Ga 2p, O 1s and Si 2p) from its own site in the perfect crystal, or for one of the defect's own atoms from its reference", "rows": ["Ga1 0.789 -1.053 0.919 +2.00 +1.34", "As2 -0.789 1.053 -0.919 +2.81 -1.36", "O3 0.174 0.646 0.355 -1.15 +0.92", "O4 -1.790 -0.163 -1.527 -1.35 +1.50", "O5 -1.836 2.290 -0.418 -1.35 +1.50", "O6 0.116 1.582 -2.254 -1.36 +1.50", "O7 2.445 -0.671 1.475 -1.48 -0.98", "O8 -0.287 -1.607 2.237 -1.49 -0.97", "O9 0.692 -2.109 -0.534 -1.48 -0.86", "Si10 3.272 -1.275 2.693 +3.25 -0.60", "Si11 1.676 -3.275 -0.994 +3.25 -0.53", "Si12 -1.780 3.334 0.887 +3.25 +0.52", "Si13 0.675 3.053 -2.776 +3.25 +0.47", "Si14 -1.766 -1.287 -2.759 +3.26 +0.51", "Si15 -1.766 -1.299 2.717 +3.25 -0.56", "O16 2.596 -3.846 0.225 -1.63 -0.21"]}, "references": {"As_Si(+1)": "One As lies on a 4-fold site of Si, with 4 O at 1.68 Å.", "Ga_Si(-1)": "One Ga lies on a 4-fold site of Si, with 4 O at 1.81 to 1.82 Å."}, "primitive_cell_Å": ["4.9192 0.0000 0.0000", "-2.4596 4.2602 0.0000", "0.0000 0.0000 5.4160"], "supercell_matrix": [[-2, 1, 0], [-2, -3, 0], [2, 1, 2]], "nearest_image_Å": 13}, "run_times": ["r²SCAN relaxation in VASP, with core levels and a triplet's single point, 3 runs (144 atoms): 906 to 1,478 s each on 16 vCPUs (AMD EPYC, Intel Xeon).", "r²SCAN relaxation of the perfect cell in VASP, with core levels (144 atoms): 308 s on 16 vCPUs (AMD EPYC).", "r²SCAN single point in VASP, and its Bader charges in critic2, 4 runs (144 atoms): 246 to 444 s each on 16 vCPUs (AMD EPYC).", "r²SCAN single points without a core hole and with each, in VASP, from a semilocal warm-up, 4 runs (144 atoms): 243 to 802 s each on 16 vCPUs (AMD EPYC).", "HSE06 single point without a core hole, in VASP, from a semilocal warm-up, 4 runs (144 atoms): 647 to 909 s each on 16 vCPUs (AMD EPYC, Intel Xeon).", "HSE06 single point with a core hole, in VASP, from a semilocal warm-up, 6 runs (144 atoms): 628 to 774 s each on 16 vCPUs (AMD EPYC, Intel Xeon).", "PBEsol single points without a core hole and with each, in VASP, from a semilocal warm-up, 4 runs (144 atoms): 176 to 546 s each on 16 vCPUs (AMD EPYC, Intel Xeon).", "PBEsol single point without a core hole, in VASP, from a semilocal warm-up (144 atoms): 79 s on 16 vCPUs (Intel Xeon)."]}